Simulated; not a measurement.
{"formula": "ScRhPt6", "space_group": "P4/mmm", "property": "Bader charges", "method": {"name": "r²SCAN, with Bader's analysis of the density", "program": "our DFT code", "known_error": "In our tests on over 100 crystals, our DFT code's and VASP's mean charges of an element differed by 0.01 e in the median, and by about 0.3 e at most, in perchlorates, where our DFT code's match a calculation with all the electrons."}, "notes": ["A Bader charge is not an oxidation state: in a salt it's usually smaller, and in an alloy it also counts how the atoms share the space.", "Our own script averages the atoms' charges, and gives any maximum of the density on a bond between two like atoms of a non-metal or metalloid to those atoms.", "Electrons between the atoms, as in an electride, count as an atom's unless the density has a maximum there.", "The values leave out spin–orbit coupling.", "The remaining notes are on the crystal's structure and ground state.", "The magnetic orders were compared without spin–orbit coupling, which is strong on Rh, and can change which is lowest.", "r²SCAN can give a metal moments that are too large, or that the real one lacks, and can choose the wrong order."], "values": {"mean_charges_e": {"Sc": 1.71, "Rh": 0.3, "Pt": -0.34}, "mean_basin_volumes_Å3": {"Sc": 9.0, "Rh": 13.6, "Pt": 16.8}}, "structure": {"cell": {"a": 5.564, "c": 3.988}, "sites": [["Sc", "1a", 0, 0, 0], ["Rh", "1c", 0.5, 0.5, 0], ["Pt", "2f", 0, 0.5, 0], ["Pt", "4k", 0.2529, 0.2529, 0.5]], "relaxed_in": "r²SCAN", "starting_structure": "a calculated one from the Alexandria database"}, "ground_state": {"method": "r²SCAN", "program": "our DFT code", "energy_above_hull_meV_per_atom": 47, "magnetic_order": "ferromagnetic"}, "run_times": {"this_property": ["Our DFT code, r²SCAN single point with Bader charges (8 atoms, 700 k-points, spin-polarised): 1.7 min on 4 vCPUs (Intel Xeon)."]}}